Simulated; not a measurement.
{"material": "amorphous SiO₂/largely crystalline HfO₂ with an oxide layer of 50% Al and 50% La", "family": "dipole layers between amorphous silica and largely crystalline hafnia", "design": {"dopant": "Al", "codopant": "La", "share": 50}, "added_cations_1e14_per_cm2": {"Al": 3.63, "La": 3.63}, "method": "Learned potentials made this structure. NEP89 quenched the two films, and PET-MAD relaxed them, and then, with every mass set to 25 u, melted the middle of the stack at 5000 K, held it at 3200 K for 4.5 ps, cooled it to 1400 K in 9 ps and then to 100 K, and relaxed it. r²SCAN at 500 eV (PAW, Γ point, dipole correction) then relaxed it for up to 12 steps, towards 0.12 eV/Å. Atoms tagged 0 stayed where the potentials put them, and those tagged 2 moved as one body. The undoped stacks' and crystalline oxides' values were calculated beforehand in the DFT code, with the same PAW files. A threshold shift is the vacuum step of a blank, which is the same stack with a layer of HfO₂, less this stack's.", "check_against_measurements": "This method missed its check: for six elements, differences between mean shifts were 0.32 V off, where 0.25 was allowed and predicting no change gives 0.44. That supports a large change's direction, and not its size. The other quantities are unchecked. Measured with Al alone, in other stacks: +40 mV for each 10¹⁴/cm² (Suarez-Segovia et al., IEEE Electron Device Letters), and +0.12 V for 0.56 nm of its oxide (Zheng et al., IEEE Transactions on Electron Devices, 2022).", "limits": "There is no silicon channel, gate metal or fixed charge, and the layer was put at the interface by hand. The potentials have no explicit long-range electrostatics. PET-MAD's energies favour large dipoles more than r²SCAN's do, so it probably exaggerates differences between layers. The slab's free faces can set its gap. The melt's height is fixed by an assumed volume for each oxide, which the added thickness mostly repeats.", "note": "This is one small glass. Its step scatters from glass to glass by 0.6 to 1.2 V, depending on the layer, so only the mean of many is a prediction. A state's shares are as the DFT code divides it among the atoms, and another division would give other shares.", "zero_of_the_shifts": "The blank only adds HfO₂ to HfO₂, which should shift nothing, yet its vacuum step lies 0.26 ± 0.05 V from that of the stack with no layer, for an unknown cause. So the zero of these shifts is unsure by about that much, and those from the blank were mostly more negative than the measured ones.", "threshold_shift_of_all_cells_V": {"mean": -0.405, "standard_error": 0.08, "cells": 128, "mean_from_the_stack_with_no_layer": -0.14}, "r2SCAN": {"vacuum_step_hafnia_less_silica_eV": -0.634, "slab_gap_eV": 3.816, "highest_filled_state_shares": {"O": 0.95, "Si": 0.0, "Hf": 0.04, "Al": 0.0, "La": 0.0}, "lowest_empty_state_shares": {"O": 0.04, "Si": 0.0, "Hf": 0.0, "Al": 0.0, "La": 0.95}, "threshold_shift_V": -0.316, "largest_force_left_eV_per_angstrom": 0.106, "dopants": {"Al": {"effective_coordination_number": 4.37, "oxygen_bond_angstrom": 1.807, "share_of_its_oxygens_on_Si": 0.27, "share_of_its_oxygens_on_Hf": 0.67}, "La": {"effective_coordination_number": 3.61, "oxygen_bond_angstrom": 2.288, "share_of_its_oxygens_on_Si": 0.62, "share_of_its_oxygens_on_Hf": 0.31}}, "Si_O_Si_bridges": 40, "oxygens_on_one_Si": 16, "O_O_bonds": 0}, "structure_from_the_learned_potentials": {"cell_angstrom": [10.5, 10.5, 29.0], "elements": "O O O O Si O O Si O O O Si O O Si O O Si O O O O O O O O O O Si O Si O Si O O Si O Si O O O O Si O Si O O Si O O Si Si Si O O Si O O O O O Si Si O Si Si O Si Si Si O O O O O O O O O O Hf Hf Hf Hf Hf O Hf O O Hf Hf O O O O O O O O Hf O O O Hf Hf O Hf O O Hf Hf O Hf O O Hf O O O O O O Hf O O Hf Hf Hf O O Hf Hf Hf O Hf O O O O O O O O O Al O O La O La La O O O O O O O La O Al Al Al O", "tags": "01000010101100001000110010110110011101110110101010101000111111100011011021212121222121112212122222112212122111122221211112211211211122221111122111111111111111111111", "positions_angstrom": [[1.927, 1.31, 7.627], [7.74, 9.928, 12.411], [3.949, 4.829, 5.855], [0.362, 1.265, 5.506], [1.901, 1.433, 5.994], [4.692, 8.739, 5.371], [7.209, 6.329, 15.672], [2.369, 4.428, 5.985], [9.588, 1.244, 11.579], [0.579, 6.617, 7.429], [1.334, 6.595, 11.511], [8.808, 8.326, 9.229], [9.398, 4.539, 7.206], [5.057, 4.369, 8.056], [8.849, 8.543, 6.051], [2.846, 0.21, 5.479], [2.789, 8.972, 11.178], [0.757, 1.27, 8.743], [10.086, 7.746, 5.33], [2.122, 8.178, 5.85], [9.452, 8.229, 14.299], [6.651, 3.908, 16.198], [7.41, 8.107, 5.418], [7.438, 3.297, 8.432], [5.333, 2.714, 10.048], [5.612, 6.641, 6.665], [5.035, 7.798, 9.424], [5.974, 6.76, 11.77], [5.364, 5.053, 6.625], [9.238, 5.89, 11.67], [5.835, 2.495, 15.706], [6.166, 9.104, 7.489], [8.04, 3.655, 6.955], [0.37, 3.321, 12.358], [0.102, 5.129, 9.557], [8.374, 0.207, 11.163], [9.86, 1.13, 7.938], [1.585, 10.073, 11.085], [4.217, 2.798, 15.701], [0.669, 2.442, 9.851], [2.357, 2.89, 5.432], [7.289, 1.353, 10.702], [7.902, 4.858, 15.549], [6.804, 4.389, 6.144], [0.522, 2.036, 11.437], [1.598, 4.3, 7.441], [7.554, 7.506, 9.77], [5.981, 8.136, 6.182], [7.509, 9.836, 15.215], [1.528, 5.65, 5.231], [5.649, 1.186, 10.57], [9.491, 1.085, 6.351], [6.072, 3.847, 9.155], [8.904, 10.156, 5.899], [3.611, 9.394, 7.677], [0.962, 7.053, 5.912], [6.172, 1.55, 16.96], [8.712, 9.823, 9.855], [0.581, 9.145, 11.999], [1.065, 10.411, 9.597], [10.135, 7.665, 9.853], [9.138, 9.5, 15.272], [6.146, 6.845, 10.211], [8.875, 8.168, 7.625], [4.966, 9.235, 8.568], [0.256, 5.11, 7.944], [6.459, 5.196, 9.949], [10.441, 6.32, 10.685], [3.306, 9.262, 6.078], [1.805, 8.018, 12.165], [5.211, 0.055, 9.483], [8.444, 2.309, 6.131], [2.578, 6.616, 23.707], [2.27, 0.337, 16.49], [2.574, 1.367, 23.71], [2.388, 7.888, 13.632], [6.075, 9.056, 23.766], [0.484, 3.254, 19.175], [4.322, 1.406, 21.756], [2.979, 7.882, 19.233], [9.576, 5.245, 22.236], [4.326, 2.66, 23.34], [0.827, 7.908, 23.338], [9.731, 4.548, 18.381], [7.824, 7.909, 23.337], [7.846, 5.62, 18.252], [0.969, 7.075, 19.631], [9.574, 0.422, 20.065], [7.825, 1.409, 21.755], [0.826, 2.658, 23.339], [0.871, 1.427, 19.522], [2.576, 9.057, 23.769], [4.992, 5.528, 17.803], [0.827, 4.13, 21.95], [0.822, 1.408, 21.754], [2.576, 3.808, 23.767], [9.574, 6.613, 23.708], [7.823, 6.659, 21.753], [0.579, 6.083, 17.97], [2.69, 9.312, 17.829], [6.074, 6.615, 23.708], [9.576, 3.804, 23.761], [2.542, 5.632, 20.147], [2.578, 10.495, 22.241], [6.081, 0.078, 13.636], [6.075, 1.366, 23.71], [6.075, 5.245, 22.237], [7.832, 10.292, 18.175], [9.641, 5.603, 20.133], [7.765, 6.986, 19.723], [4.348, 1.18, 19.61], [7.825, 9.382, 21.95], [6.076, 10.495, 22.24], [9.576, 9.053, 23.761], [6.076, 3.807, 23.765], [7.67, 1.266, 19.577], [4.323, 6.656, 21.751], [6.084, 0.175, 20.194], [9.3, 4.646, 16.297], [2.538, 0.285, 20.102], [6.079, 5.264, 20.159], [4.325, 4.13, 21.95], [4.325, 7.907, 23.338], [9.294, 8.163, 19.454], [2.578, 8.102, 16.312], [7.826, 2.66, 23.338], [4.053, 8.218, 14.805], [6.155, 9.976, 16.932], [4.326, 9.38, 21.951], [5.823, 2.578, 19.531], [6.436, 4.153, 18.505], [4.389, 6.535, 19.606], [9.577, 10.495, 22.238], [0.829, 9.381, 21.951], [2.576, 5.245, 22.238], [7.825, 4.131, 21.949], [5.995, 7.782, 19.442], [3.014, 2.172, 18.401], [8.214, 3.056, 18.713], [1.475, 2.557, 15.769], [4.872, 10.31, 15.259], [9.576, 1.363, 23.711], [0.825, 6.656, 21.753], [6.412, 2.044, 14.28], [9.628, 9.625, 18.379], [10.044, 0.317, 14.997], [8.008, 4.657, 13.94], [2.316, 3.81, 13.957], [10.486, 0.814, 17.781], [0.526, 6.998, 15.735], [8.495, 3.803, 12.013], [1.191, 5.323, 14.51], [5.497, 8.656, 13.469], [5.096, 0.844, 12.025], [4.491, 10.249, 18.15], [1.76, 1.045, 11.815], [5.372, 8.132, 16.569], [4.505, 6.295, 14.938], [7.453, 7.356, 13.32], [9.544, 8.881, 16.724], [2.947, 2.003, 16.665], [0.63, 1.014, 16.144], [5.543, 6.394, 16.344], [0.885, 9.012, 18.656]]}, "structure_after_r2SCAN": {"cell_angstrom": [10.5, 10.5, 29.0], "elements": "O O O O Si O O Si O O O Si O O Si O O Si O O O O O O O O O O Si O Si O Si O O Si O Si O O O O Si O Si O O Si O O Si Si Si O O Si O O O O O Si Si O Si Si O Si Si Si O O O O O O O O O O Hf Hf Hf Hf Hf O Hf O O Hf Hf O O O O O O O O Hf O O O Hf Hf O Hf O O Hf Hf O Hf O O Hf O O O O O O Hf O O Hf Hf Hf O O Hf Hf Hf O Hf O O O O O O O O O Al O O La O La La O O O O O O O La O Al Al Al O", "tags": "01000010101100001000110010110110011101110110101010101000111111100011011021212121222121112212122222112212122111122221211112211211211122221111122111111111111111111111", "positions_angstrom": [[1.927, 1.31, 7.627], [7.716, 10.058, 12.462], [3.949, 4.829, 5.855], [0.362, 1.265, 5.506], [1.901, 1.433, 5.994], [4.692, 8.739, 5.371], [7.022, 6.584, 15.691], [2.369, 4.428, 5.985], [9.639, 1.267, 11.603], [0.579, 6.617, 7.429], [1.374, 6.521, 11.446], [8.808, 8.321, 9.242], [9.398, 4.539, 7.206], [5.057, 4.369, 8.056], [8.849, 8.543, 6.051], [2.846, 0.21, 5.479], [2.788, 8.906, 11.015], [0.757, 1.27, 8.743], [10.086, 7.746, 5.33], [2.122, 8.178, 5.85], [9.324, 8.612, 14.375], [6.538, 4.144, 16.266], [7.41, 8.107, 5.418], [7.438, 3.297, 8.432], [5.337, 2.723, 10.029], [5.612, 6.641, 6.665], [5.021, 7.799, 9.4], [5.931, 6.862, 11.782], [5.364, 5.053, 6.625], [9.269, 5.833, 11.685], [5.719, 2.754, 15.717], [6.166, 9.104, 7.489], [8.04, 3.655, 6.955], [0.55, 3.281, 12.416], [0.114, 5.09, 9.547], [8.391, 0.256, 11.181], [9.86, 1.13, 7.938], [1.578, 10.004, 11.001], [4.116, 3.112, 15.673], [0.734, 2.422, 9.872], [2.357, 2.89, 5.432], [7.323, 1.374, 10.651], [7.753, 5.13, 15.632], [6.804, 4.389, 6.144], [0.619, 2.007, 11.46], [1.598, 4.3, 7.441], [7.541, 7.518, 9.783], [5.981, 8.136, 6.182], [7.388, 10.187, 15.324], [1.528, 5.65, 5.231], [5.682, 1.208, 10.549], [9.491, 1.085, 6.351], [6.082, 3.869, 9.165], [8.904, 10.156, 5.899], [3.611, 9.394, 7.677], [0.962, 7.053, 5.912], [5.974, 1.776, 16.964], [8.738, 9.803, 9.918], [0.619, 9.062, 11.954], [1.02, 10.368, 9.538], [10.118, 7.615, 9.853], [9.017, 9.894, 15.337], [6.121, 6.869, 10.222], [8.875, 8.168, 7.625], [4.966, 9.235, 8.568], [0.256, 5.11, 7.944], [6.396, 5.236, 9.955], [10.444, 6.267, 10.671], [3.306, 9.262, 6.078], [1.866, 7.956, 12.05], [5.232, 0.056, 9.481], [8.444, 2.309, 6.131], [2.432, 7.012, 23.763], [2.102, 0.764, 16.523], [2.428, 1.762, 23.766], [2.518, 7.857, 13.481], [5.93, 9.452, 23.822], [0.372, 3.614, 19.25], [4.177, 1.802, 21.812], [2.844, 8.155, 19.07], [9.431, 5.64, 22.292], [4.18, 3.055, 23.396], [0.681, 8.304, 23.394], [9.599, 4.888, 18.463], [7.679, 8.304, 23.393], [7.711, 5.981, 18.307], [0.842, 7.448, 19.667], [9.434, 0.772, 20.109], [7.679, 1.804, 21.811], [0.68, 3.054, 23.394], [0.723, 1.779, 19.581], [2.431, 9.452, 23.825], [4.843, 5.81, 17.885], [0.682, 4.526, 22.006], [0.676, 1.803, 21.81], [2.43, 4.203, 23.823], [9.429, 7.008, 23.764], [7.677, 7.054, 21.809], [0.435, 6.434, 18.027], [2.526, 9.67, 17.771], [5.928, 7.011, 23.764], [9.43, 4.2, 23.817], [2.402, 6.025, 20.212], [2.432, 10.89, 22.297], [6.019, 0.235, 13.703], [5.93, 1.762, 23.766], [5.93, 5.641, 22.293], [7.682, 10.612, 18.238], [9.49, 5.964, 20.19], [7.637, 7.349, 19.773], [4.205, 1.52, 19.641], [7.68, 9.777, 22.006], [5.93, 10.891, 22.296], [9.431, 9.448, 23.817], [5.931, 4.202, 23.82], [7.521, 1.61, 19.632], [4.178, 7.052, 21.807], [5.937, 0.527, 20.241], [9.15, 4.961, 16.393], [2.396, 0.676, 20.161], [5.951, 5.632, 20.223], [4.18, 4.525, 22.006], [4.18, 8.303, 23.394], [9.171, 8.518, 19.483], [2.353, 8.548, 16.173], [7.68, 3.055, 23.394], [3.954, 8.421, 14.814], [5.998, 10.23, 17.014], [4.18, 9.775, 22.007], [5.7, 2.908, 19.566], [6.315, 4.504, 18.595], [4.253, 6.891, 19.646], [9.432, 10.89, 22.294], [0.684, 9.777, 22.007], [2.43, 5.64, 22.293], [7.68, 4.527, 22.005], [5.863, 8.137, 19.447], [2.961, 2.554, 18.409], [8.087, 3.408, 18.791], [1.36, 3.011, 15.827], [4.712, 10.494, 15.238], [9.43, 1.758, 23.766], [0.679, 7.051, 21.809], [6.327, 2.248, 14.315], [9.5, 10.007, 18.438], [9.868, 0.754, 15.047], [7.903, 4.901, 14.035], [2.29, 4.437, 14.095], [10.33, 1.21, 17.824], [0.311, 7.33, 15.817], [8.68, 3.764, 12.363], [0.76, 5.687, 14.418], [5.548, 8.761, 13.601], [5.125, 0.902, 12.011], [4.323, 10.554, 18.188], [1.803, 0.939, 11.76], [5.2, 8.373, 16.608], [4.224, 6.445, 15.105], [7.483, 7.509, 13.263], [9.46, 9.279, 16.777], [2.827, 2.4, 16.68], [0.475, 1.47, 16.188], [5.374, 6.636, 16.41], [0.771, 9.412, 18.721]]}, "run_times": ["melt and quench of 2 cells with the learned potential PET-MAD, 64 runs (164 atoms): 2,289 to 4,539 s each on 4 vCPUs (AMD EPYC, Intel Xeon).", "r²SCAN relaxation, 128 runs (164 atoms): 127 to 995 s each on 16 vCPUs (AMD EPYC, Intel Xeon).", "HSE06 single point, 4 runs (164 atoms): 463 to 758 s each on 16 vCPUs (AMD EPYC)."]}